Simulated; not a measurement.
{"formula": "LaRuGa", "space_group": "C2/m", "property": "Mössbauer parameters", "of": {"nucleus": "99Ru"}, "method": {"name": "r²SCAN", "program": "dft", "known_error": "In our tests its isomer shifts missed 11 measured ones by 0.06 mm/s on average, of a range of 1.9."}, "notes": ["The parameters are for atoms at rest. Velocities are for the γ ray of 89.4 keV. The coupling is eQVzz, for the excited level's tabulated quadrupole moment Q of +231 mb (Stone, IAEA, INDC(NDS)-0833, 2021).", "The isomer shift is against Ru metal, from the density at the nucleus by a straight line that is fitted to the measured shifts of 11 sites. Four of those are complex ions, which we calculated in salts of our own choice. We haven't compared this nucleus's calculated couplings with measured ones."], "caution": "The crystal's structure or ground state is in some doubt; see the notes after the results.", "structure": {"cell": {"a": 11.237, "b": 4.671, "c": 5.131, "beta": 104.33}, "sites": [["La", "4i", 0.1248, 0, 0.334], ["Ru", "4i", 0.1839, 0, 0.8404], ["Ga", "4i", 0.4035, 0, 0.1382]], "relaxed_in": "r²SCAN", "starting_structure": "a calculated one from the Open Quantum Materials Database"}, "values": {"sites": {"Ru": {"isomer_shift_mm_per_s": -0.32, "quadrupole_coupling_mm_per_s": 1.37, "Vzz_1e21_V_per_m2": 17.7, "asymmetry": 0.56, "Vzz_axis": "along c"}}}, "ground_state": {"method": "r²SCAN", "program": "dft", "energy_above_hull_meV_per_atom": 58, "magnetic_order": "none"}, "notes_on_the_results": {"notes": ["By Löwdin's projections, Ru's d orbitals hold 7.51 electrons, and dxy + dx²−y² − (dxz + dyz)/2 − dz² is −0.02, with z along the axis of Vzz. These counts move charge from anions to cations, so they compare only between sites with like neighbours, and to about 0.03 electron. A positive imbalance makes Vzz more positive, but uneven p orbitals, which aren't counted, often outweigh it.", "The remaining notes are on the crystal's structure and ground state.", "The crystal lies 58 meV per atom above another structure of this formula, one built by analogy with a form of LaScGa, in space group P4/nmm."]}, "run_times": {"this_property": ["r²SCAN single point with electric field gradients, 2 runs (6 atoms): 19 s (3,120 k-points) and 32 s (1,620 k-points) on 16 vCPUs.", "r²SCAN single point (6 atoms, 750 k-points): 74 s on 4 vCPUs (Intel Xeon).", "Together these used 19 vCPU-minutes."]}}